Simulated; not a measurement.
{"formula": "GaAsO4", "space_group": "P3_121", "property": "large polarons", "method": {"name": "r²SCAN, by Fröhlich's model and Feynman's solution of it, from the band masses, the Born charges and the vibrations at Γ", "program": "dft", "known_error": "In our tests on six simple semiconductors and halides, the electrons' coupling lay within 20% of the value that follows from measurements in five (listed by Devreese, arXiv:cond-mat/0004497) and was half of it in CuCl (whose measured phonon we took from memory), and holes, edges of d or f bands and compounds of Pb, Bi or Po weren't tested."}, "notes": ["Spin–orbit coupling is left out. Where an edge is made of the levels of As, other than s levels, it can change that carrier's mass severalfold, and the other values change with the mass.", "Masses are in electron masses, at the polar phonons' energy from each band edge, and α is the Fröhlich coupling. The model leaves out short-range forces, which can trap a carrier whatever its α.", "Here k is in the reciprocal vectors of the cell that is given.", "The remaining notes are on the crystal's structure and ground state.", "The gap in r²SCAN is typically 20 to 30% too narrow, by our tests."], "values": {"electron_frohlich_coupling": 1.8, "electron_polaron_binding_meV": 115, "electron_polaron_mass_m_e": 0.62, "hole_frohlich_coupling": null, "hole_polaron_binding_meV": null, "hole_polaron_mass_m_e": null, "mean_longitudinal_polar_phonon_meV": 62}, "structure": {"cell": {"a": 4.999, "c": 11.439}, "sites": [["Ga", "3a", 0.451, 0, "1/3"], ["As", "3b", 0.4491, 0, "5/6"], ["O", "6c", 0.0801, 0.6825, 0.2836], ["O", "6c", 0.1014, 0.7044, 0.7949]], "relaxed_in": "r²SCAN", "starting_structure": "a measured one from the Crystallography Open Database"}, "ground_state": {"method": "r²SCAN", "program": "dft", "energy_above_hull_meV_per_atom": 0, "magnetic_order": "none"}, "notes_on_the_results": {"notes": ["ε∞ is 2.91 and ε₀ is 6.00, and 1/ε∞ − 1/ε₀, as a mean over directions, is 0.176. The longitudinal polar modes that screen most lie between 28 and 119 meV. One mean stands for them only roughly.", "Electrons, at Γ: the conductivity mass is 0.44, and α uses ⟨√m⟩² = 0.43. Summed over the polar modes, α is 1.80, and with a mean phonon of 62 meV the length √(ħ/2mω) is 12.0 Å. The polaron is bound by 115 meV, and its mass is 0.62.", "Holes, at M: the conductivity mass is 14, and α uses ⟨√m⟩² = 11, over 2 bands. Summed over the polar modes, α is 9.14, and with a mean phonon of 62 meV the length √(ħ/2mω) is 2.4 Å. The polaron is bound by 729 meV, and its mass is 1100. With the band's anisotropy, the coupling adds to the polaron's mass, to first order, as α = 10.33 would in a round band. The bands' mixing, which is left out, would make the polaron heavier. By direction and band, the masses run from about 3.7 to 43 or more, so one mass stands for them only roughly. The polaron's binding and mass are unsure, since so strongly coupled a carrier may well trap itself and hop, which a large polaron's model doesn't describe. Many carriers would lie further from the edge than the band was followed, so the conductivity mass and the polaron's mass are rough. None of these numbers for the holes counts as a value, since in some directions their band turns back short of the energy at which its mass is fitted, so that the fitted masses jump from one direction to the next, and since in r²SCAN another valley at a point near k = (0.28, 0.28, 0), or a flat stretch of the band, lies within 0.05 eV of their edge, and the model leaves that out.", "Each band within 0.12 eV of an edge is calculated out to 0.4 Å⁻¹ from it, and interpolated smoothly between the calculated directions. The conductivity mass is from the carriers' mean squared speed in those bands, by Boltzmann's weights. Their kT is set to two fifths of the phonons' energy, so that a parabolic band's current would be carried at that energy.", "For the coupling and the range of masses, a band is taken as a parabola in each direction, which understates α and the polaron's mass where it flattens further out. Where it doesn't reach the phonons' energy, the parabola is fitted where it comes nearest to that, and is rough. In the coupling, a split-off band counts by its Boltzmann factor at 300 K, or is left out if it's over 0.04 eV away and flat in some direction. A polaron's mass is the conductivity mass times the factor that Feynman's whole solution gives for the ellipsoid that best fits its band."]}, "run_times": {"this_property": ["r²SCAN DFPT Γ-point phonons, permittivity and Born charges with their ground state (18 atoms, 50 k-points, 50-point k-mesh for the density and further k-points of its own for the field's response): 1.8 min on 4 vCPUs (Intel Xeon 6975P-C).", "r²SCAN single point with band energies, 2 runs (18 atoms, 50 k-points): 9 s (bands at 56 k-points) and 14 s (bands at 98 k-points) on 16 vCPUs (AMD EPYC).", "r²SCAN single point with band energies, 2 runs (18 atoms, 50 k-points, bands at 15 k-points): 13 to 16 s each on 4 vCPUs (AMD EPYC).", "Together these used 15 vCPU-minutes."]}}